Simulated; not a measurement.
{"formula": "Tl3AgPu2Se6", "space_group": "C2/m", "property": "effective masses", "method": {"name": "r²SCAN+rVV10 without spin–orbit coupling or phonons, as the bare bands' conductivity masses, averaged over each edge's carriers at 300 K", "program": "The DFT code and BoltzTraP2 26.3.1", "known_error": "We have no test on magnets or on bands as narrow as its electrons', whose masses depend strongly on the functional, and whose real carriers often hop as small polarons."}, "notes": ["A carrier's mass is the harmonic mean over directions.", "The distance to the next band is the least at one k-point, among the states within 0.1 eV of the edge.", "The moments are held in their order, which a real crystal may have lost at 300 K. Another order, even of nearly the same energy, can halve or double a heavy mass.", "Values are capped at 50 mₑ. A heavier mass is only rough, and the interpolation's noise can make it far too light.", "In reality an actinide's 5f bands are much changed by spin–orbit coupling and by correlation, which are left out, so the figures for any edge that is made of them are only a rough guide.", "The remaining notes are on the crystal's structure and ground state.", "A partly filled 5f shell has several states in r²SCAN, and a calculation can end in one that is up to 0.1 eV per atom above the lowest, with another gap and another ranking of the magnetic orders.", "r²SCAN puts the filled 5f levels of plutonium too high and the empty ones too low, so the real gap may be much wider than r²SCAN's.", "The ground state's band edges weren't searched for again with spin–orbit coupling, so its gap with that may be too wide. The ground state's two gaps alone don't show whether spin–orbit coupling has inverted the bands.", "With spin–orbit coupling a gap in r²SCAN+rVV10 is usually too narrow, unless the bands are inverted, so it needn't be nearer the real one than the gap without.", "r²SCAN+rVV10 can choose the wrong magnetic order, or give one to a crystal that really has none."], "caution": "Some of these results are doubtful; see the notes after them.", "values": {"electron_mass_mₑ": 5.9, "electron_masses_by_direction_mₑ": {"along b": 3.9, "along a": 4.0, "normal to the ab plane": "over 50"}, "electron_density_of_states_mass_mₑ": 9.0, "effective_density_of_conduction_states_at_300_K_per_cm3": 6.8e+20, "distance_to_the_next_conduction_band_of_its_spin_eV": 0.0, "hole_mass_mₑ": 2.5, "hole_masses_by_direction_mₑ": {"at 2° from [10−1]": 1.4, "along b": 3.0, "at 3° from [101]": 6.0}, "hole_density_of_states_mass_mₑ": 5.5, "effective_density_of_valence_states_at_300_K_per_cm3": 3.3e+20, "distance_to_the_next_valence_band_of_its_spin_eV": 0.0}, "structure": {"cell": {"a": 7.202, "b": 12.502, "c": 7.852, "beta": 107.54}, "sites": [["Tl", "2a", 0, 0, 0], ["Tl", "4g", 0, 0.3379, 0], ["Ag", "2d", 0, 0.5, 0.5], ["Pu", "4h", 0, 0.1675, 0.5], ["Se", "4i", 0.2286, 0, 0.6991], ["Se", "8j", 0.2406, 0.3286, 0.7092]], "relaxed_in": "r²SCAN+rVV10", "starting_structure": "a calculated one from the Alexandria database"}, "ground_state": {"method": "r²SCAN+rVV10", "program": "dft", "energy_above_hull_meV_per_atom": 40, "magnetic_order": "antiferromagnetic"}, "notes_on_the_results": {"notes": ["Spin–orbit coupling, which is left out, takes much of r²SCAN+rVV10's gap, so the real masses may be far from these, and even several times lighter.", "Electrons: 3.87 mₑ along b, 4.02 along a and 460 normal to the ab plane, with a harmonic mean of 5.89. Their density-of-states mass, with all bands and valleys, is 9.05 mₑ. At the edge's own wavevector, the next band of its spin lies 0.21 eV higher. Among the states within 0.1 eV of the edge, that vertical distance falls to zero.", "HSE06 puts a band edge in another valley, so the masses may differ from these.", "The gap of these bands, 0.30 eV, is well under HSE06's, 0.56, so their edges may be other states than the real ones, or have other shapes.", "The magnetic cell is twice as large as the crystal's primitive cell. That folds the bands, so the next band can be the same one, brought from another wavevector.", "A check of the slopes at some points suggests that the interpolation makes the holes about 12% too heavy.", "The remaining notes are on the crystal's structure and ground state.", "The ground state's moments on plutonium are the spins alone, without the orbital moments that spin–orbit coupling brings. The real moments on plutonium, and their order, may be quite different, or they may vanish."]}, "run_times": {"this_property": ["r²SCAN+rVV10 single point with band energies, 6 runs (24 atoms, 60 k-points, spin-polarised): from 6.2 min (bands at 28 k-points) to 14 min (bands at 149 k-points) on 16 vCPUs (Intel Xeon), summing to 63 min.", "BoltzTraP2, band interpolation and Boltzmann transport (24 atoms, 24 bands, 600 irreducible k-points): 22 s on 4 vCPUs (Intel Xeon).", "Together these used 17 vCPU-hours."]}}